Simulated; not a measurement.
{"formula": "CsKCd2P2", "space_group": "P-3m1", "property": "band gap", "method": {"name": "HSE06, without phonons or spin–orbit coupling, but for the values that name the coupling", "program": "dft", "known_error": "In our tests on 150 semiconductors to which it gave 1 to 4 eV, HSE06 missed the measured gap by 0.3 eV on average, and was up to about 1 eV too narrow in ionic ones."}, "structure": {"cell": {"a": 4.398, "c": 10.568}, "sites": [["Cs", "1a", 0, 0, 0], ["K", "1b", 0, 0, 0.5], ["Cd", "2d", "1/3", "2/3", 0.2716], ["P", "2d", "1/3", "2/3", 0.731]], "relaxed_in": "r²SCAN+rVV10", "starting_structure": "a calculated one from the Alexandria database"}, "values": {"band_gap_eV": 1.09, "gap_type": "direct", "valence_top_at": "Γ", "conduction_bottom_at": "Γ", "least_direct_gap_eV": 1.09, "band_gap_with_spin_orbit_eV": 1.07}, "ground_state": {"method": "r²SCAN+rVV10", "program": "dft", "energy_above_hull_meV_per_atom": 21, "band_gap_eV": 0.75, "magnetic_order": "none"}, "notes_on_the_results": {"notes": ["The gap with spin–orbit coupling is HSE06's, less the 0.02 eV that the coupling takes from the gap in r²SCAN on this structure."]}, "run_times": {"this_property": ["HSE06 single point (6 atoms, 72 k-points): 29 s on 16 vCPUs (Intel Xeon).", "r²SCAN single point, 2 runs (6 atoms): 6 s (81 k-points) and 7 s (243 k-points) on 4 vCPUs (Intel Xeon).", "r²SCAN single point with band energies, 2 runs (6 atoms, 144 k-points): 7 s (bands at 3 k-points) and 14 s (bands at 69 k-points) on 4 vCPUs (Intel Xeon).", "r²SCAN+SOC single point with band energies (6 atoms, 72 k-points, with a search for the band edges over many further k-points): 18 s on 16 vCPUs (Intel Xeon).", "Together these used 15 vCPU-minutes.", "Of these, the runs added for a study of the band edges with spin–orbit coupling (methods run: r²SCAN, r²SCAN+SOC) used 7.1 vCPU-minutes.", "A calculation may also rest on runs that weren't added for it."]}}